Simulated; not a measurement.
{"formula": "Li14Cu2S9", "space_group": "P-3", "property": "relaxed structure and formation energy", "method": {"name": "r²SCAN", "program": "dft", "known_error": "On compounds other than oxides and halides in our tests, it missed measured formation enthalpies by 0.06 eV per atom and volumes by 1.6% on average. Its competing phases and elements may have used any of our builds. Put on one zero, their energies agreed within 0.13 meV per atom in nine of ten, but about one magnetic run in fifty ended in another state."}, "notes": ["A learned potential took the relaxation's first steps, and DFT finished it. No distortion of lower symmetry was looked for, except any that an order of spins or orbitals brings, so the crystal may be unstable against one.", "The hull is built from a list of measured and predicted phases of these elements, in the same method. Most of those were relaxed by a learned potential and then loosely by DFT, which in a few left the potential's cell as it was.", "In our tests the cohesive energies of 22 transition metals missed by 0.4 eV per atom on average, and a compound carries its elements' errors in proportion.", "The states at the Fermi level are averaged over about 0.1 eV.", "A label such as Li1 counts that element's sites, in the structure's order.", "The formation energy is relative to bcc Li, fcc Cu and orthorhombic S₈.", "Our list of phases has no other structure of this formula, so none was compared.", "r²SCAN can give a metal moments that are too large, or that the real one lacks, and can choose the wrong order."], "caution": "Some of these results are doubtful; see the notes after them.", "structure": {"cell": {"a": 6.993, "c": 9.645}, "sites": [["Li", "2c", 0, 0, 0.2527], ["Li", "6g", 0.0151, 0.3439, 0.0883], ["Li", "6g", 0.0375, 0.6727, 0.4057], ["Cu", "2d", "1/3", "2/3", 0.7418], ["S", "1a", 0, 0, 0], ["S", "2d", "1/3", "2/3", 0.9806], ["S", "6g", 0.032, 0.6905, 0.6623]], "relaxed_in": "r²SCAN", "before_relaxation": {"source": "a calculated one from the Alexandria database", "space_group": "P-3", "cell": {"a": 7.004, "c": 9.735}, "sites": [["Li", "2c", 0, 0, 0.2511], ["Li", "6g", 0.0136, 0.3446, 0.0888], ["Li", "6g", 0.0364, 0.6723, 0.407], ["Cu", "2d", "1/3", "2/3", 0.7432], ["S", "1a", 0, 0, 0], ["S", "2d", "1/3", "2/3", 0.9835], ["S", "6g", 0.0323, 0.6908, 0.6612]]}}, "values": {"formation_energy_eV_per_atom": -1.257, "energy_above_hull_meV_per_atom": 59, "cohesive_energy_eV_per_atom": 3.52, "band_gap_eV": 0.0, "states_at_fermi_level_per_eV_per_atom": 0.33, "unenhanced_sommerfeld_coefficient_mJ_per_K2_per_mol_of_atoms": 0.78, "density_g_per_cm3": 2.08, "volume_Å3_per_atom": 16.34, "magnetic_order": "ferromagnetic", "kind_of_order_is_decided_in_this_method": false, "net_moment_μB_per_formula_unit": 2.0, "dimensions_of_bonding": 3, "is_polar": false, "nearest_neighbours_Å": {"Cu–S": 2.3, "Li–S": 2.42}, "neighbours": {"Li1": "4 S (3 at 2.43 and 1 at 2.44 Å) [LiS₄ tetrahedron]", "Li2": "4 S at 2.42 to 2.50 Å, 4 Li (1 at 2.84, 1 at 2.86 and 2 at 2.90 Å) and 1 Cu at 2.91 Å [LiS₄ tetrahedron, angles 100 to 122°]", "Li3": "4 S (2 at 2.43, 1 at 2.47 and 1 at 2.48 Å), 2 Li at 2.84 and 2.86 Å and 1 Cu at 2.87 Å [LiS₄ tetrahedron, angles 102 to 128°]", "Cu": "4 S (1 at 2.30 and 3 at 2.33 Å) and 6 Li (3 at 2.87 and 3 at 2.91 Å) [CuS₄ tetrahedron]", "S1": "8 Li (2 at 2.44 and 6 at 2.50 Å)", "S2 and S3": "1 Cu at 2.30 to 2.33 Å and 6 Li at 2.42 to 2.49 Å"}, "lowest_mixture_of_other_formulas": [{"formula": "Li2S", "space_group": "Fm-3m", "share_of_atoms": 0.84, "formation_energy_eV_per_atom": -1.511, "structure_is_from": "the Materials Project"}, {"formula": "CuS", "space_group": "R-3m", "share_of_atoms": 0.16, "formation_energy_eV_per_atom": -0.293, "structure_is_from": "our own calculations"}], "energy_above_that_mixture_meV_per_atom": 59}, "notes_on_the_results": {"notes": ["Through its 4 S, Li1 shares edges with 6 Li, and corners with 10 Li (Li–S–Li 110 to 180°) and 3 Cu. Through its 4 S, Li2 shares edges with 4 Li and 1 Cu, and corners with 14 Li (Li–S–Li 100 to 180°) and 1 Cu. Through its 4 S, Li3 shares edges with 4 Li and 1 Cu, and corners with 12 Li (Li–S–Li 96 to 172°) and 2 Cu. Through its 4 S, Cu shares edges with 6 Li, and corners with 12 Li.", "The CuS in the mixture lies 8 meV per atom below a measured form, which is in space group P6_3/mmc (COD 9009723).", "The magnetic order is undecided, since the lowest states are too close to rank with confidence.", "Its Fermi level lies about 0.4 eV below a gap of about 3.2 eV, with 2 holes between them for every 25 atoms."]}, "run_times": {"relaxation_and_ground_state": ["The learned potential PET-MAD, first guess at the structure, which DFT may not use (25 atoms): 16 s on 4 vCPUs (AMD EPYC).", "r²SCAN single point (25 atoms, 24 k-points, spin-polarised): 22 s on 4 vCPUs (Intel Xeon).", "r²SCAN single point, 14 runs: from 6 s (25 atoms, 81 k-points, light settings) to 2.0 min (50 atoms, 72 k-points, spin-polarised, light settings) on 16 vCPUs (Intel Xeon), summing to 8.0 min.", "r²SCAN relaxation (25 atoms, 108 k-points, spin-polarised, 5 steps): 38 s on 16 vCPUs (Intel Xeon).", "r²SCAN single point with band energies, 2 runs (25 atoms, 294 k-points, spin-polarised): 29 s (bands at 10 k-points) and 51 s (bands at 116 k-points) on 16 vCPUs (Intel Xeon).", "Together these used 2.7 vCPU-hours."]}}